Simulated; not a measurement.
{"formula": "Cu2FeGeSe4", "space_group": "I-42m", "property": "band gap and magnetic moments under pressure", "method": {"name": "r²SCAN, from cells of slightly less and more volume with the shape and atoms relaxed, at 0 K", "program": "dft", "known_error": "In our tests of r²SCAN on nine mostly stiff crystals without moments, the gap's dE/d ln V was on average 1.0 eV from the measured one and its dE/dP 7 meV per GPa, though a soft crystal's error per GPa can be many times that, and those tests say nothing of a magnet's slopes."}, "notes": ["The remaining notes are on the crystal's structure and ground state.", "r²SCAN can choose the wrong magnetic order, or give one to a crystal that really has none."], "caution": "Some of these results are doubtful; see the notes after them.", "structure": {"cell": {"a": 5.611, "c": 11.005}, "sites": [["Cu", "4d", 0, 0.5, 0.25], ["Fe", "2a", 0, 0, 0], ["Ge", "2b", 0, 0, 0.5], ["Se", "8i", 0.2519, 0.2519, 0.128]], "relaxed_in": "r²SCAN", "starting_structure": "a calculated one from the Materials Project"}, "values": {"gap_slope_with_pressure_meV_per_GPa": 7.2, "gap_slope_with_log_volume_eV": -0.49, "least_direct_gap_slope_with_log_volume_eV": -1.39, "log_moment_slope_with_log_volume": 0.18, "hydrostatic_bulk_modulus_GPa": 68.1}, "ground_state": {"method": "r²SCAN", "program": "dft", "energy_above_hull_meV_per_atom": 12, "band_gap_eV": 0.54, "magnetic_order": "antiferromagnetic"}, "notes_on_the_results": {"notes": ["With 2% less and more volume (steps of 0.02 in ln V), and the shape and atoms relaxed, in the same magnetic order, the pressure changes by +1.43 and −1.30 GPa, which is a bulk modulus of 68.1 GPa. Each 1% of volume changes a by 0.31% and c by 0.38%.", "The r²SCAN gap changes by +9 meV when squeezed and by −11 meV when stretched, so dE/d ln V is −0.49 eV and dE/dP is 7.2 meV per GPa.", "The least direct gap changes by +28 meV when squeezed and by −28 meV when stretched, so its dE/d ln V is −1.39 eV and its dE/dP is 20.4 meV per GPa.", "The integral of the spin density's size, which is 0.49 μB per atom, changes by −0.36% when squeezed and by +0.34% when stretched, so d ln m/d ln V is 0.18.", "A slope of under 1 eV in the volume is within the method's error, so even its sign is unsure.", "The remaining notes are on the crystal's structure and ground state.", "Without a U, the gap in r²SCAN of a compound with moments on an open d shell can be several times too narrow."]}, "run_times": {"this_property": ["r²SCAN relaxation in a fixed cell, 7 runs (16 atoms, 120 k-points, spin-polarised): from 35 s (1 step) to 80 s (4 steps) on 16 vCPUs (AMD EPYC), summing to 6.8 min.", "r²SCAN single point with band energies, 3 runs (16 atoms, 120 k-points, spin-polarised): from 38 s (bands at 44 k-points) to 45 s (bands at 51 k-points) on 16 vCPUs (AMD EPYC), summing to 2.1 min.", "Together these used 2.4 vCPU-hours."]}}